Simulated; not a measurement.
{"subject": "A step of wet etching: the Si–O bond of SiH(GeH₃)₂–OH, attacked in water by HF, with 3 further water molecules", "context": "The cluster is a free molecule that stands for one site of SiGe, with no lattice to hold it. The etchant is met in dilute HF. Clusters and etchants are crossed systematically, so this needn't be a workable etch, and one step's rate isn't a film's etch rate.", "cluster_smiles": "[GeH3][SiH:1]([GeH3])[OH:2]", "etchant_smiles": "[FH:3]", "numbered_atoms": "1 is the centre, 2 leaves it, and 3 or an atom like it attacks. Protons on N, O, S and halogens are free to move, so the names are of the starting forms.", "total_charge": 0, "method": {"search": "A learned potential (OrbMol-v2), with a correction for the solvent that we fitted to DFT, searched at random for the complexes, intermediates and saddles, with protons passing directly or by way of the other molecules. It kept only paths on which the named etchant breaks the named bond, though a water may bind the centre too, and which leave the cluster's other bonds whole. So an attack by another of the molecules, on another bond or on a capping group may be faster. Most of that search ran on a quicker network that we taught to copy the potential, which then refined the lowest. All structures are closed shells, so no path by way of radicals, or of the solid's own electrons and holes, was searched.", "structures_and_vibrations": "B3LYP-D4 in PySCF, in a C-PCM continuum of water with SMD's radii (but at least 2 Å for metals), then converged the lowest candidates, followed each saddle downhill to both its ends by relaxations in short steps, and gave the vibrations, by differences of its forces. Its basis is def2-SVP on H to F, and def2-TZVP on heavier atoms without the main groups' f functions, with diffuse functions on N, chalcogens and halogens. Every structure, vibration and energy here is from DFT or beyond. ", "energies": "Final energies are single points by PySCF, in the def2-TZVPD basis with density fitting, in SMD's continuum of water at 25 °C, with SMD18's radii for Br and I and at least 2 Å for each metal. Elements past Kr have def2's scalar-relativistic core potentials, and there is no other relativity, no spin–orbit coupling and no counterpoise correction. The second continuum is C-PCM, with 1.2 times the van der Waals radii (1.32 Å for H, and at least 2.4 Å for metals) and no surface tensions. The values in a vacuum are on the same structures. There most ions with two or more negative charges don't bind their last electrons, which only the basis holds in. CCSD(T) is a composite estimate of its basis limit in a vacuum, with ωB97M-V's solvation energy added: Hartree–Fock in quadruple zeta, MP2's correlation extrapolated from triple and quadruple zeta (both by PySCF), and Psi4's DLPNO-CCSD(T) less its local MP2 in triple zeta, with its normal cut-offs, but for a tight one on pairs and looser ones on triples. The bases are jun-cc-pV(n+d)Z for H, B to F and Al to Cl, cc-pwCVnZ for the d block, and aug-cc-pwCVnZ less its highest diffuse shell for the heavier p block, with core potentials from Cu on. The d block's outer cores and the heavier p block's d shells are correlated, and other cores are frozen. On 14 small reactions of ours, the local approximation was 0.014 eV (0.6% of their mean size) from canonical CCSD(T) on average, and at most 0.04 eV (3%), and bound every complex a little too weakly.", "charges_and_bond_orders": "Charges, Wiberg's bond orders (both in intrinsic atomic orbitals) and frontier levels are ωB97M-V's in SMD. Atoms are numbered by their lines in that point's own structure, and angles are in degrees.", "free_energies": "A free energy adds to each method's energy the zero-point and thermal terms of a rigid rotor and harmonic oscillator, with Grimme's free-rotor entropy for soft modes, at 1 mol/L. Each state is the lowest arrangement that was found for it, with no symmetry number or entropy of conformers, so values are for one bond. Changes of conformer and of hydrogen bonds, the moves of protons away from an intermediate's centre or within the reactants' and products' complexes, and a metal's uptake of water are all taken to be fast.", "barriers_and_rates": "The barrier is the largest rise in free energy along the path, from the separate reactants, their complex, or any intermediate that is reached before that rise's top. B3LYP-D4, with estimated thermal terms, judges which minima off the path are so reached. But where such a minimum seemed deep enough to raise the barrier, and its way in lay within about 30 kJ/mol of that top, ωB97M-V at 25 °C settles it for all methods. Every method's barrier is along the path that is lowest by ωB97M-V, which needn't be its own lowest. Rates are Eyring's, with no tunnelling or recrossing. The continuum is that of pure water at 25 °C at every temperature, which is a rough stand-in for a hot or concentrated bath, and its own entropy is counted in the energy. Bringing molecules together costs a gas's entropy here, so a barrier from the separate reactants probably grows too fast with temperature, by roughly 15 kJ/mol in 100 K, and these rates give no reliable activation energy."}, "known_errors": "These calculations missed their check against measurements, in every method. On 31 measured rates of molecules in water, ωB97M-V's barriers are 13 kJ/mol (17%) off on average, which is over a hundredfold in rate. It orders 49 of 53 clearly different pairs of molecules' rates rightly, but its differences are about as far off as the measured ones are large. Against 19 etch rates of Si, Ge and their compounds, each taken as one site's barrier, it's 27 kJ/mol (30%) off, and orders only 16 of 21 clear pairs rightly, so it doesn't predict selectivities. Its 22 activation energies are 30 kJ/mol (51%) too low on average. No molecule tested an oxidation, fluoride's attack on Si, or any bond of Si or Ge but Si–O, and nothing tested HfO₂, ZrO₂, a low-k film or any III–V compound but AlN. For Si–O bonds, ωB97M-V's barriers are 13 kJ/mol (19%) too high on average for four methylsiloxanes with H₃O⁺ and OH⁻, but 30 (30%) too low against six etch rates of silica. In our own tests, three new searches in place of the one, with an earlier and less thorough way of following them up, moved 102 barriers by 4 kJ/mol (6%) on average, 13 of them by over 10, and by at most 26. Converging and vibrating the structures again in a triple-zeta basis on every atom moved 21 smaller cases' barriers by 1.2 kJ/mol (1.4%) on average, and by at most 4. The forces leave out the grid's response. Adding it, on a finer grid, moved 34 structures' free energies by 0.3 kJ/mol on average (0.4% of a typical barrier), and by at most 3.", "separate_reactants": {"about": "The zero of every level is the cluster alone at 1 mol/L, and the etchant together with its waters at 1 mol/L, each in the continuum.", "cluster": {"centre": "Si2", "centre's_charge": 0.78, "centre's_neighbours": [{"atoms": "Si2–O1", "group": "OH, which leaves", "length_ang": 1.675, "bond_order": 0.74, "charge": -0.91, "hydrogen_bonds_accepted": 0}, {"atoms": "Si2–Ge3", "group": "GeH₃", "length_ang": 2.397, "bond_order": 0.95, "charge": 0.18, "angle_from_the_leaving_atom": 112}, {"atoms": "Si2–Ge4", "group": "GeH₃", "length_ang": 2.397, "bond_order": 0.95, "charge": 0.18, "angle_from_the_leaving_atom": 111}, {"atoms": "Si2–H6", "group": "H", "length_ang": 1.485, "bond_order": 0.93, "charge": -0.14, "angle_from_the_leaving_atom": 104}], "highest_filled_eV": -9.087, "lowest_empty_eV": 0.9}, "etchant_with_its_waters": {"molecules": "HF + 3 H₂O", "highest_filled_eV": -11.694}}, "mechanism": "associative: the centre takes a new group, and the bond breaks afterwards", "lowest_path_found": [{"point": "the reactants' complex", "molecules": "Ge₂SiH₈O + HF + 3 H₂O", "free_energy_at_25_C_kJ_per_mol": {"ωB97M-V": 18.1, "PBE0-D3(BJ)": 13.9, "r²SCAN-D4": 14.5, "LC-ωPBE-D3(BJ)": 16.0, "ωB97M-V in C-PCM": 28.2}, "energy_without_thermal_terms_by_ωB97M-V_kJ_per_mol": -37.6, "centre": "Si2", "centre's_charge": 0.76, "centre's_neighbours": [{"atoms": "Si2–O4", "group": "OH, which leaves", "length_ang": 1.671, "bond_order": 0.75, "charge": -0.9, "hydrogen_bonds_accepted": 1}, {"atoms": "Si2–Ge1", "group": "GeH₃", "length_ang": 2.393, "bond_order": 0.97, "charge": 0.19, "angle_from_the_leaving_atom": 108}, {"atoms": "Si2–Ge3", "group": "GeH₃", "length_ang": 2.395, "bond_order": 0.96, "charge": 0.18, "angle_from_the_leaving_atom": 111}, {"atoms": "Si2–H12", "group": "H", "length_ang": 1.49, "bond_order": 0.9, "charge": -0.16, "angle_from_the_leaving_atom": 109}], "imaginary_modes_counted_as_real_per_cm": ["20i"]}, {"point": "saddle 1", "what": "Between the two ends of its descents, Si2–F5 forms, H17 moves from F5 to O6 and H19 moves from O6 to O7.", "unstable_mode_per_cm": "544i", "that_mode_mostly_changes": ["O6–H19", "O7–H19"], "free_energy_at_25_C_kJ_per_mol": {"ωB97M-V": 54.9, "PBE0-D3(BJ)": 57.1, "r²SCAN-D4": 49.4, "LC-ωPBE-D3(BJ)": 55.0, "ωB97M-V in C-PCM": 60.5}, "energy_without_thermal_terms_by_ωB97M-V_kJ_per_mol": 2.7, "centre": "Si2", "centre's_charge": 0.8, "centre's_neighbours": [{"atoms": "Si2–O4", "group": "OH, which leaves", "length_ang": 1.777, "bond_order": 0.56, "charge": -0.91, "hydrogen_bonds_accepted": 1}, {"atoms": "Si2–Ge1", "group": "GeH₃", "length_ang": 2.392, "bond_order": 0.95, "charge": 0.19, "angle_from_the_leaving_atom": 101}, {"atoms": "Si2–Ge3", "group": "GeH₃", "length_ang": 2.401, "bond_order": 0.93, "charge": 0.16, "angle_from_the_leaving_atom": 98}, {"atoms": "Si2–F5", "group": "F", "length_ang": 2.0, "bond_order": 0.28, "charge": -0.66, "hydrogen_bonds_accepted": 1, "angle_from_the_leaving_atom": 171}, {"atoms": "Si2–H12", "group": "H", "length_ang": 1.481, "bond_order": 0.91, "charge": -0.17, "angle_from_the_leaving_atom": 90}], "other_changing_bonds": [{"atoms": "F5–H17", "length_ang": 1.506, "bond_order": 0.16}, {"atoms": "O6–H19", "length_ang": 1.227, "bond_order": 0.4}, {"atoms": "O7–H19", "length_ang": 1.194, "bond_order": 0.43}], "other_imaginary_modes_counted_as_real_per_cm": ["14i"]}, {"point": "intermediate 1", "what": "an adduct", "molecules": "Ge₂SiH₈OF⁻ + H₃O⁺ + 2 H₂O", "free_energy_at_25_C_kJ_per_mol": {"ωB97M-V": 52.2, "PBE0-D3(BJ)": 51.8, "r²SCAN-D4": 46.1, "LC-ωPBE-D3(BJ)": 60.3, "ωB97M-V in C-PCM": 61.5}, "energy_without_thermal_terms_by_ωB97M-V_kJ_per_mol": -7.1, "centre": "Si2", "centre's_charge": 1.0, "centre's_neighbours": [{"atoms": "Si2–O4", "group": "OH, which leaves", "length_ang": 1.725, "bond_order": 0.64, "charge": -0.84, "hydrogen_bonds_accepted": 1}, {"atoms": "Si2–Ge1", "group": "GeH₃", "length_ang": 2.543, "bond_order": 0.75, "charge": -0.02, "angle_from_the_leaving_atom": 93}, {"atoms": "Si2–Ge3", "group": "GeH₃", "length_ang": 2.405, "bond_order": 0.91, "charge": 0.14, "angle_from_the_leaving_atom": 119}, {"atoms": "Si2–F5", "group": "F", "length_ang": 1.785, "bond_order": 0.38, "charge": -0.64, "hydrogen_bonds_accepted": 1, "angle_from_the_leaving_atom": 86}, {"atoms": "Si2–H12", "group": "H", "length_ang": 1.491, "bond_order": 0.86, "charge": -0.19, "angle_from_the_leaving_atom": 120}], "imaginary_modes_counted_as_real_per_cm": ["17i"]}, {"point": "saddle 2", "what": "Between the two ends of its descents, Si2–O4 breaks, H19 moves from O6 to O7 and H20 moves from O7 to O4.", "unstable_mode_per_cm": "354i", "that_mode_mostly_changes": ["O7–H19", "O6–H19"], "free_energy_at_25_C_kJ_per_mol": {"ωB97M-V": 57.5, "PBE0-D3(BJ)": 56.5, "r²SCAN-D4": 49.9, "LC-ωPBE-D3(BJ)": 57.6, "ωB97M-V in C-PCM": 66.5}, "energy_without_thermal_terms_by_ωB97M-V_kJ_per_mol": -1.1, "centre": "Si2", "centre's_charge": 0.86, "centre's_neighbours": [{"atoms": "Si2–O4", "group": "OH, which leaves", "length_ang": 1.893, "bond_order": 0.44, "charge": -0.85, "hydrogen_bonds_accepted": 2}, {"atoms": "Si2–Ge1", "group": "GeH₃", "length_ang": 2.404, "bond_order": 0.93, "charge": 0.16, "angle_from_the_leaving_atom": 89}, {"atoms": "Si2–Ge3", "group": "GeH₃", "length_ang": 2.402, "bond_order": 0.93, "charge": 0.15, "angle_from_the_leaving_atom": 90}, {"atoms": "Si2–F5", "group": "F", "length_ang": 1.779, "bond_order": 0.41, "charge": -0.69, "hydrogen_bonds_accepted": 0, "angle_from_the_leaving_atom": 178}, {"atoms": "Si2–H12", "group": "H", "length_ang": 1.49, "bond_order": 0.9, "charge": -0.18, "angle_from_the_leaving_atom": 89}], "other_changing_bonds": [{"atoms": "O4–H20", "length_ang": 1.562, "bond_order": 0.18}, {"atoms": "O6–H19", "length_ang": 1.145, "bond_order": 0.48}, {"atoms": "O7–H19", "length_ang": 1.288, "bond_order": 0.35}, {"atoms": "O7–H20", "length_ang": 1.024, "bond_order": 0.66}]}, {"point": "the products' complex", "molecules": "Ge₂SiH₇F + 4 H₂O", "free_energy_at_25_C_kJ_per_mol": {"ωB97M-V": 8.6, "PBE0-D3(BJ)": 16.2, "r²SCAN-D4": 15.2, "LC-ωPBE-D3(BJ)": 14.1, "ωB97M-V in C-PCM": 12.4}, "energy_without_thermal_terms_by_ωB97M-V_kJ_per_mol": -49.3, "centre": "Si2", "centre's_charge": 0.8, "centre's_neighbours": [{"atoms": "Si2–O4", "group": "OH₂, which leaves", "length_ang": 2.68, "bond_order": 0.1, "charge": -0.74, "hydrogen_bonds_accepted": 1}, {"atoms": "Si2–Ge1", "group": "GeH₃", "length_ang": 2.393, "bond_order": 0.97, "charge": 0.21}, {"atoms": "Si2–Ge3", "group": "GeH₃", "length_ang": 2.393, "bond_order": 0.97, "charge": 0.21}, {"atoms": "Si2–F5", "group": "F", "length_ang": 1.668, "bond_order": 0.55, "charge": -0.62, "hydrogen_bonds_accepted": 0}, {"atoms": "Si2–H12", "group": "H", "length_ang": 1.48, "bond_order": 0.92, "charge": -0.15}]}], "barrier": {"at_25_C_kJ_per_mol": {"ωB97M-V": 57.5, "PBE0-D3(BJ)": 57.1, "r²SCAN-D4": 49.9, "LC-ωPBE-D3(BJ)": 60.3, "ωB97M-V in C-PCM": 66.5}, "range_over_the_methods_kJ_per_mol": 16.6, "that_range_as_percent_of_ωB97M-V's_barrier": 29, "by_ωB97M-V_it_runs": "from the separate reactants to saddle 2", "its_parts_by_ωB97M-V_kJ_per_mol": {"energy_in_a_vacuum": 37.2, "the_continuum": -38.3, "zero_point_energy": 4.1, "thermal_enthalpy": -2.8, "minus_T_times_entropy": 57.2}, "the_same_rise_by_the_structures'_B3LYP-D4_kJ_per_mol": 65.8}, "rates": [{"celsius": 25, "barrier_by_ωB97M-V_kJ_per_mol": 57.5, "log10_of_the_rate_per_second_with_1_mol_per_L_of_etchant": {"ωB97M-V": 2.7, "PBE0-D3(BJ)": 2.8, "r²SCAN-D4": 4.0, "LC-ωPBE-D3(BJ)": 2.2, "ωB97M-V in C-PCM": 1.1}, "log10_of_the_dilute_rate_constant_from_the_separate_reactants_by_ωB97M-V_L_per_mol_s": 2.7}, {"celsius": 80, "barrier_by_ωB97M-V_kJ_per_mol": 68.5, "log10_of_the_rate_per_second_with_1_mol_per_L_of_etchant": {"ωB97M-V": 2.7, "PBE0-D3(BJ)": 2.9, "r²SCAN-D4": 3.8, "LC-ωPBE-D3(BJ)": 2.5, "ωB97M-V in C-PCM": 1.4}}], "net_reaction": {"about": "That bond's reaction with the neutral reagent, between separate molecules in the continuum with no explicit water, each at 1 mol/L but for water, which is pure. Against eight measured equilibria, ωB97M-V's net reactions are 28 kJ/mol (109%) too favourable for the four in which HF replaces a borate's OH, and 6 (47%) off on average for the rest. Against the NBS tables (Wagman et al., J. Phys. Chem. Ref. Data 11, Suppl. 2, 1982), ωB97M-V in SMD hydrates a lone HF 14 kJ/mol (43%) too weakly, and a water 4 kJ/mol (16%) too strongly, which by itself makes the side with HF too high.", "smiles": "F + O[SiH]([GeH3])[GeH3] >> F[SiH]([GeH3])[GeH3] + O", "free_energy_at_25_C_kJ_per_mol": {"ωB97M-V": -32.8, "PBE0-D3(BJ)": -29.9, "r²SCAN-D4": -32.7, "LC-ωPBE-D3(BJ)": -31.3, "CCSD(T)": -31.8, "ωB97M-V in C-PCM": -28.2}, "energy_without_thermal_terms_by_ωB97M-V_kJ_per_mol": -41.2}, "other_saddles_or_held_points": {"about": "These are the structures' own B3LYP-D4 energies, with no thermal terms, above the reactants' complex. None is on the paths above.", "list": [{"between": ["the reactants' complex", "an adduct"], "is_a_saddle": true, "energy_kJ_per_mol": 63.8, "changing_bonds_ang": ["Si–F 1.90", "O–H 1.59", "F–H 1.51", "O–H 1.16", "O–H 1.26"]}]}, "starts_in_the_search": 9867, "series": ["Si–OH, with H or GeH₃ on the centre, in which what changes is the number of GeH₃ groups on the centre", "SiH(GeH₃)₂–OH with each etchant"], "structures_ang": {"the separate cluster": ["O -0.888 0.195 2.021", "Si 0.234 -0.151 0.826", "Ge 0.859 1.815 -0.393", "Ge -0.575 -1.838 -0.672", "H -1.759 0.521 1.744", "H 1.406 -0.667 1.578", "H 1.937 1.473 -1.443", "H 1.424 2.909 0.540", "H -0.359 2.405 -1.136", "H -1.830 -1.343 -1.421", "H -0.950 -3.135 0.079", "H 0.502 -2.183 -1.724"], "the reactants' complex": ["Ge 2.193 1.695 0.342", "Si 1.164 -0.258 1.267", "Ge 1.301 -2.070 -0.293", "O -0.424 0.106 1.636", "F -2.445 -1.029 -1.718", "O -2.208 -1.731 0.912", "O -1.058 0.915 -1.982", "O -1.447 2.263 0.286", "H 3.729 1.537 0.343", "H 1.839 2.962 1.150", "H 1.739 1.917 -1.116", "H 1.881 -0.638 2.517", "H 2.780 -2.467 -0.500", "H 0.725 -1.660 -1.663", "H 0.535 -3.319 0.195", "H -1.110 -0.590 1.418", "H -1.837 -0.201 -1.836", "H -1.791 -2.606 0.950", "H -2.325 -1.551 -0.047", "H -0.121 0.658 -1.988", "H -1.173 1.485 -1.166", "H -0.855 3.022 0.411", "H -1.094 1.560 0.883"], "saddle 1": ["Ge 1.750 -0.715 2.831", "Si 0.398 -0.044 0.976", "Ge -0.743 -1.817 -0.172", "O -1.007 0.660 1.804", "F 1.937 -0.620 -0.164", "O 1.514 0.517 -2.375", "O -0.776 1.277 -2.549", "O -2.161 1.779 -0.387", "H 2.247 -2.173 2.680", "H 3.020 0.161 2.970", "H 1.009 -0.636 4.190", "H 0.685 1.265 0.343", "H -2.227 -1.967 0.257", "H -0.748 -1.645 -1.710", "H -0.070 -3.187 0.097", "H -1.559 0.043 2.308", "H 1.728 0.059 -1.492", "H 2.108 1.282 -2.449", "H 0.351 0.904 -2.419", "H -1.269 0.584 -3.022", "H -1.275 1.439 -1.678", "H -1.845 1.379 0.468", "H -3.067 1.453 -0.505"], "intermediate 1": ["Ge 0.408 -1.509 2.842", "Si -1.085 -0.343 1.146", "Ge 0.273 1.641 1.202", "O -0.786 -1.527 -0.071", "F -2.198 0.412 -0.028", "O -1.577 1.295 -2.468", "O 0.004 -0.710 -2.381", "O 2.374 0.167 -1.865", "H 1.960 -1.514 2.635", "H 0.253 -0.875 4.264", "H 0.102 -3.023 3.111", "H -2.236 -0.495 2.081", "H 0.429 2.165 2.652", "H 1.719 1.316 0.737", "H -0.202 2.838 0.339", "H -0.211 -2.257 0.204", "H -1.934 1.087 -1.571", "H 2.314 0.636 -1.014", "H -0.606 0.103 -2.541", "H -0.315 -1.094 -1.485", "H 0.949 -0.352 -2.217", "H 2.693 0.831 -2.497", "H -2.328 1.209 -3.076"], "saddle 2": ["Ge -1.189 -0.247 -1.724", "Si -1.570 1.081 0.243", "Ge -0.197 3.027 0.562", "O -0.288 0.030 1.157", "F -2.822 2.010 -0.613", "O 2.099 -2.413 -0.182", "O 2.181 -0.063 0.413", "O -0.232 -2.638 0.847", "H 0.300 -0.598 -1.959", "H -1.932 -1.609 -1.670", "H -1.681 0.452 -3.016", "H -2.577 0.699 1.272", "H 1.109 2.924 -0.270", "H -0.851 4.376 0.167", "H 0.272 3.180 2.033", "H -0.301 0.198 2.113", "H 2.077 -2.537 -1.147", "H -0.922 -2.880 0.209", "H 2.206 -1.294 0.036", "H 1.209 0.058 0.711", "H 2.304 0.523 -0.351", "H -0.349 -1.656 0.998", "H 1.153 -2.622 0.170"], "the products' complex": ["Ge -1.479 -0.788 -1.338", "Si -2.188 0.862 0.243", "Ge -0.929 2.898 0.260", "O 0.103 0.016 1.345", "F -3.689 1.326 -0.317", "O 2.790 -1.908 -0.641", "O 2.351 0.723 0.016", "O 0.734 -2.655 1.039", "H -1.663 -2.218 -0.786", "H -2.326 -0.668 -2.626", "H 0.000 -0.605 -1.721", "H -2.518 0.333 1.586", "H 0.265 2.804 -0.711", "H -1.814 4.082 -0.190", "H -0.381 3.214 1.666", "H 0.144 0.358 2.251", "H 2.548 -2.122 -1.554", "H 0.007 -3.057 0.539", "H 2.565 -0.182 -0.324", "H 2.074 1.232 -0.761", "H 0.926 0.351 0.898", "H 0.429 -1.732 1.217", "H 2.050 -2.264 -0.089"]}, "run_times": ["search by a learned potential (OrbMol-v2) plus a model of solvation, 4 runs (11 to 23 atoms): 18 to 967 s each on 16 vCPUs (AMD EPYC, Intel Xeon).", "convergence of saddles, with the descents to their ends, by B3LYP-D4 in C-PCM water, in PySCF, 4 runs (23 atoms): 434 to 1,436 s each on 8 vCPUs (AMD EPYC, Intel Xeon).", "relaxation of the lowest candidates by B3LYP-D4 in C-PCM water, in PySCF, 3 runs (23 atoms): 350 to 396 s each on 8 vCPUs (AMD EPYC, Intel Xeon).", "vibrations by B3LYP-D4 in C-PCM water, in PySCF, 5 runs (23 atoms): 597 to 701 s each on 16 vCPUs (AMD EPYC, Intel Xeon).", "def2-TZVPD single points in PySCF, in four functionals in SMD water, and in ωB97M-V also in C-PCM and a vacuum, 11 runs (2 to 23 atoms): 11 to 719 s each on 4 vCPUs (AMD EPYC, Intel Xeon).", "relaxation of the lowest candidates by B3LYP-D4 in C-PCM water, in PySCF, 5 runs (2 to 12 atoms): 12 to 117 s each on 4 vCPUs (AMD EPYC).", "vibrations by B3LYP-D4 in C-PCM water, in PySCF, 5 runs (2 to 12 atoms): 7 to 295 s each on 4 vCPUs (AMD EPYC).", "search by a learned potential (OrbMol-v2) plus a model of solvation, 2 runs (2 to 3 atoms): 10 to 11 s each on 4 vCPUs (AMD EPYC)."]}